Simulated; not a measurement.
{"formula": "Rb2C2", "space_group": "Pnma", "property": "elastic stiffness", "method": {"name": "r²SCAN, from the stresses under strains of about 1% with the atoms relaxed, at 0 K", "program": "dft", "known_error": "In our tests of r²SCAN on semiconductors and insulators without moments, the bulk modulus was typically 6% from the measured one (167 crystals), and the shear modulus 4%, mostly too high (57)."}, "notes": ["The constants are the independent ones, in Voigt's notation, with x along a and y in the plane of a and b.", "The first three moduli are a polycrystal's, as Hill's means of Reuss's and Voigt's bounds, and they give the sound speeds and the Debye temperature. The hydrostatic bulk modulus is a single crystal's, in the limit of zero pressure. The minimum conductivity is Cahill's estimate of what vibrations alone would carry in the same solid fully disordered, at high temperature, and isn't the crystal's.", "An elastically stable crystal can still have unstable vibrations.", "The remaining notes are on the crystal's structure and ground state.", "The gap in r²SCAN is typically 20 to 30% too narrow, by our tests."], "structure": {"cell": {"a": 9.345, "b": 4.759, "c": 9.757}, "sites": [["Rb", "4c", 0.0116, 0.25, 0.1713], ["Rb", "4c", 0.1623, 0.25, 0.5731], ["C", "4c", 0.2091, 0.25, 0.9086], ["C", "4c", 0.3312, 0.25, 0.8539]], "relaxed_in": "r²SCAN", "starting_structure": "a calculated one from the Materials Project"}, "values": {"bulk_modulus_GPa": 19.7, "shear_modulus_GPa": 7.9, "young_modulus_GPa": 20.8, "poisson_ratio": 0.32, "elastically_stable": true, "elastic_constants_GPa": {"C11": 27.3, "C12": 12.8, "C13": 17.5, "C22": 31.1, "C23": 14.5, "C33": 29.8, "C44": 10.0, "C55": 8.8, "C66": 7.0}, "density_g_per_cm3": 2.98, "hydrostatic_bulk_modulus_GPa": 19.6, "bulk_modulus_bounds_GPa": [19.6, 19.8], "shear_modulus_bounds_GPa": [7.7, 8.1], "universal_anisotropy_index": 0.25, "bulk_over_shear_modulus": 2.5, "young_moduli_along_x_y_z_GPa": [16.3, 23.0, 17.0], "linear_compressibilities_along_x_y_z_per_TPa": [19.8, 17.8, 13.3], "longitudinal_sound_speed_km_per_s": 3.18, "transverse_sound_speed_km_per_s": 1.62, "mean_sound_speed_km_per_s": 1.82, "debye_temperature_K": 180, "minimum_lattice_thermal_conductivity_W_per_m_K": 0.4}, "ground_state": {"method": "r²SCAN", "program": "dft", "energy_above_hull_meV_per_atom": 217, "magnetic_order": "none"}, "run_times": {"this_property": ["r²SCAN relaxation in a fixed cell for the elastic constants, 7 runs (16 atoms, 54 k-points): from 7 s (3 steps) to 18 s (4 steps) on 16 vCPUs, summing to 82 s."]}}